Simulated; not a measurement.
{"formula": "Li2CuAs", "space_group": "P6_3/mmc", "property": "surface energy and work function", "of": {"face": "(1 0 -1 1)", "termination": "Li, with LiCu at 0.55 Å beneath it as cut"}, "method": {"name": "r²SCAN on a slab", "program": "dft", "known_error": "In our r²SCAN tests, work functions were 0.2 eV too low on average and up to 0.7 (37 faces of 16 crystals), and five elements' mean surface energies within 21% of measurement; compounds' are untested."}, "notes": ["The surface stress is rough: in our test on one face of a metal, it went from 0.8 to 1.9 N/m with the mesh and the thickness.", "The cut breaks 16.6 Li–As (2.73 Å), 16.6 Li–Cu (2.73 Å), 13.8 Li–Li (2.60 to 2.76 Å) and 5.5 Cu–As (2.40 Å) bonds per nm², for the two new faces together.", "The slab is bare and stoichiometric. A learned potential (PET-OMat) chose its cut and starting positions, from which r²SCAN relaxed it. A reconstruction may have been missed, and no other thickness was tried."], "caution": "The crystal's structure or ground state is in some doubt; see the notes after the results.", "structure": {"cell": {"a": 4.153, "c": 7.927}, "sites": [["Li", "4f", "1/3", "2/3", 0.5861], ["Cu", "2b", 0, 0, 0.25], ["As", "2c", "1/3", "2/3", 0.25]], "relaxed_in": "r²SCAN", "starting_structure": "a calculated one from the Materials Project", "slab": {"atoms": 32, "thickness_A": 13.1, "surface_cell": {"a": 4.15, "b": 8.95, "gamma": 76.6}}}, "values": {"surface_energy_J_per_m2": 0.81, "work_function_eV": 2.7, "tensile_surface_stress_averaged_over_directions_N_per_m": -0.1, "outer_atoms_move_out_from_slab_middle_A": {"Li": -0.15}}, "ground_state": {"method": "r²SCAN", "program": "dft", "energy_above_hull_meV_per_atom": 0, "magnetic_order": "none"}, "notes_on_the_results": {"notes": ["The remaining notes are on the crystal's structure and ground state.", "Learned potentials relaxed some other structures of this formula and put them higher, and DFT didn't calculate them, so one may still be lower."]}, "run_times": {"this_property": ["The learned potential PET-OMat, first guess at the structure, which DFT may not use (8 atoms): 12 s on 4 vCPUs (AMD EPYC).", "The learned potential PET-OMat, screening and relaxations of candidate slabs, 3 runs (at most 112 atoms): from 46 s (1 face) to 3.7 min (13 faces) on 16 vCPUs, summing to 5.2 min.", "r²SCAN relaxation in a fixed cell, 3 runs (cell with vacuum): from 7 s (16 atoms, 81 k-points, 4 steps) to 71 s (32 atoms, 45 k-points, 8 steps) on 16 vCPUs (AMD EPYC), summing to 1.7 min.", "r²SCAN single point, 3 runs (cell with vacuum): from 7 s (16 atoms, 196 k-points) to 51 s (32 atoms, 98 k-points) on 16 vCPUs (AMD EPYC), summing to 83 s.", "r²SCAN single point, 3 runs (8 atoms): from 15 s (1,764 k-points) to 98 s (1,960 k-points) on 4 vCPUs (Intel Xeon), summing to 2.8 min.", "r²SCAN single point with band energies (24 atoms, 98 k-points, bands at 26 k-points, cell with vacuum): 28 s on 16 vCPUs (AMD EPYC).", "Together these used 2.5 vCPU-hours.", "These runs were for 3 cuts of its faces together."]}}